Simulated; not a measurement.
{"formula": "Ca4SiP", "space_group": "P4/mmm", "property": "orbital make-up of the electronic states", "method": {"name": "r²SCAN, with Löwdin's projections of the states", "program": "our DFT code", "known_error": "In our tests on 61 crystals, our DFT code and VASP agreed within 0.05 eV on a centre and 1 point on a share nine times in ten, but another choice of orbitals often changes a share by 10 to 60% of itself, and typically moves a centre by 0.1 eV, or by 0.3 for an early metal's d and 0.7 for a metal's p."}, "notes": ["Our DFT code projects the states on free atoms' orbitals, made orthogonal by Löwdin's method, and our own script averages over energy, so counts and shares are approximate.", "A shell's centre is the mean energy of the middle 80% of its filled states, over all its element's atoms, and its marks are the means around their 10% and 90% points. Its count includes its share of the bonds, so a formally empty shell has one too.", "Energies are from the Fermi level, and states are counted down to −17 eV. A shell may have gaps between its marks, so its centre is a mean and needn't be a level. Weight in a distant band can pull a mark far out, and the centre too.", "Densities of states are of both spins, and are converged to about 5%, except beside narrow peaks and in dips. Those at the Fermi level are averaged over about 0.1 eV, so beside a steep edge they take in its tail.", "The rest of the states lies in shells that aren't named, such as most elements' outer s, or in no orbital, as between the atoms. Most metals' empty p shells aren't projected on, so their neighbours' counts and shares take in part of that weight.", "The empty d shell of Ca is projected on for the shares, and not for the counts.", "The d shell of Ca is wide enough to take in part of the neighbours' states, so its weight at the Fermi level can be too high."], "structure": {"cell": {"a": 4.941, "c": 6.967}, "sites": [["Ca", "4i", 0, 0.5, 0.2518], ["Si", "1a", 0, 0, 0], ["P", "1d", 0.5, 0.5, 0.5]], "relaxed_in": "r²SCAN", "starting_structure": "a calculated one from the Alexandria database"}, "values": {"filled_shells": {"Si 3p": {"electrons_per_atom": 4.5, "centre_eV": -1.79, "lower_mark_eV": -2.7, "upper_mark_eV": -1.4}, "P 3p": {"electrons_per_atom": 4.9, "centre_eV": -3.15, "lower_mark_eV": -3.7, "upper_mark_eV": -2.1}}, "states_at_the_fermi_level_per_eV_per_atom": 0.42, "mean_states_per_eV_per_atom_in_ranges_from_the_fermi_level": {"−1.5 to 0 eV": 0.25, "−0.3 to 0 eV": 0.39, "0 to 0.3 eV": 0.41, "0 to 1.5 eV": 0.54}, "shares_at_the_fermi_level_percent": {"Ca 3d": 81, "Si 3p": 3, "P 3p": 1, "the rest": 15}, "states_at_the_fermi_level_per_eV_per_atom_of_its_element": {"Ca 3d": 0.51, "Si 3p": 0.074, "P 3p": 0.032}}, "ground_state": {"method": "r²SCAN", "program": "our DFT code", "energy_above_hull_meV_per_atom": 17, "magnetic_order": "none"}, "notes_on_the_results": {"notes": ["Within 1.5 eV of the Fermi level the density of states, per eV and atom and averaged over about 0.1 eV, is highest (1.02) at the upper end of that range. Unaveraged, it is under 0.002, as in a gap or a very light band, from about −1.19 to −0.74 eV."]}, "run_times": {"this_property": ["Our DFT code, r²SCAN single point with density of states, 2 runs (6 atoms, 245 k-points, 1,690-point k-mesh for the density of states): 21 to 24 s each on 4 vCPUs (AMD EPYC).", "Of these, the runs added for the analysis of the shells (methods run: r²SCAN) used 84 vCPU-seconds.", "Of these, the runs added for the analysis of the Fermi level (methods run: r²SCAN) used 96 vCPU-seconds.", "A calculation may also rest on runs that weren't added for it."]}}